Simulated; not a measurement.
{"formula": "Nb2NiGe", "space_group": "P2_1/m", "property": "magnetic moments under pressure", "method": {"name": "r²SCAN, from cells of slightly less and more volume with the shape and atoms relaxed, at 0 K", "program": "dft", "known_error": "In our tests of r²SCAN on three strongly magnetic metals, the net moment's fall with pressure was within 12% of the measured one in two of them, but three times too small in YFe₂, and in 29 crystals whose d ln m/d ln V was 1 or more, another meta-GGA found no magnetic order in half, and typically differed by a factor of two in the rest."}, "caution": "The crystal's structure or ground state is in some doubt; see the notes after the results.", "structure": {"cell": {"a": 5.128, "b": 3.638, "c": 7.094, "beta": 110.25}, "sites": [["Nb", "2e", 0.1922, 0.25, 0.427], ["Nb", "2e", 0.2022, 0.25, 0.9206], ["Ni", "2e", 0.6589, 0.25, 0.2964], ["Ge", "2e", 0.6484, 0.25, 0.7873]], "relaxed_in": "r²SCAN", "starting_structure": "a calculated one from the Alexandria database"}, "values": {"log_moment_slope_with_log_volume": null, "hydrostatic_bulk_modulus_GPa": 189}, "ground_state": {"method": "r²SCAN", "program": "dft", "energy_above_hull_meV_per_atom": 77, "magnetic_order": "ferromagnetic", "kind_of_order_is_decided_in_this_method": false}, "notes_on_the_results": {"notes": ["With 2% less and more volume (steps of 0.02 in ln V), and the shape and atoms relaxed, in the same magnetic order, the pressure changes by +3.84 and −3.71 GPa, which is a bulk modulus of 189 GPa. Each 1% of volume changes a by 0.23%, b by 0.30% and c by 0.54%, and the angles too.", "The moments are lost when squeezed, so no slope is given. From the squeezed cell to the stretched one, the integral of the spin density's size is 0.000, 0.133 and 0.163 μB per atom.", "The remaining notes are on the crystal's structure and ground state.", "The magnetic order is undecided, since the lowest states are too close to rank with confidence. DFT often gives a metal weak moments that the real one lacks, so this one's may not be real."]}, "run_times": {"this_property": ["r²SCAN relaxation in a fixed cell, 11 runs (8 atoms, 700 k-points, spin-polarised): from 26 s (1 step) to 2.7 min (7 steps) on 16 vCPUs (Intel Xeon), summing to 15 min."]}}